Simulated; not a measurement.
{"series": "on α-cristobalite SiO₂(101) with 4.9 single silanols per nm²: first AlEt₃ monomer binds at O–H and loses Et as C₂H₆; and in this step a molecule puts one oxygen into the grafted atom's bond to Et", "what_changes": "the molecule", "about": "These values are gathered from the members' own records, and the series may have further members that aren't given here. A pair of members is compared in the methods that have both. The methods disagree on it if two put it in opposite orders, each by more than any stated margin, and it's otherwise too close to tell if one is within that margin. Signs are counted likewise. A percentage is null where the mean size is within the margin. Agreement between methods doesn't show that they're right.", "quantities": [{"quantity": "the barrier from the lowest earlier minimum on the surface to the saddle, in eV", "methods_and_checks": [{"for": ["H₂O₂"], "about": "Plane-wave PAW DFT on slabs in VASP 6.6.1, with no zero-point terms. A learned potential proposed the structures, r²SCAN+rVV10 converged them, and any other method is a single point on those. This sort of step hasn't been checked against measurements. Where 17 of our saddles' energies from the gas were set against experiments, mostly for small molecules on silicon and metals, r²SCAN+rVV10 was off by 0.38 eV on average (70% of their mean size), and too low in 16. On the same structures the error was 0.30 eV (55%) in rev-vdW-DF2, 0.28 eV (51%) in RPBE. These checks, and any counts of repeated searches, are from calculations in our DFT code, another code. On our DFT code's structures for 81 cases, VASP's barriers and energies differed from that code's by a mean 0.016 eV in r²SCAN+rVV10 (1.4% of their mean size), by 0.009 eV or less in HSE06-D3(BJ) and RPBE (under 1%), and by 0.031 eV in rev-vdW-DF2 (3%). In the 38 quickest of 64 cases that were repeated whole, r²SCAN+rVV10's values differed by a median 0.013 eV (1%). But three of those searches ended with another path or site, and had values up to fourfold, or 1.5 eV, apart. RPBE has no dispersion term, so can put a state that dispersion binds, as it does a large adsorbed molecule, far too high. The methods' agreement is therefore also counted without it. A value “on a cluster” is a hybrid's on the slab, corrected to the named method on a cluster that is cut from it, and so isn't independent of that hybrid's."}, {"for": ["N₂O"], "about": "Plane-wave PAW DFT on slabs in VASP 6.6.1, with no zero-point terms. A learned potential proposed the structures, r²SCAN+rVV10 converged them, and any other method is a single point on those. This sort of step hasn't been checked against measurements. Where 17 of our saddles' energies from the gas were set against experiments, mostly for small molecules on silicon and metals, r²SCAN+rVV10 was off by 0.38 eV on average (70% of their mean size), and too low in 16. On the same structures the error was 0.30 eV (55%) in rev-vdW-DF2, 0.28 eV (51%) in RPBE. These checks, and any counts of repeated searches, are from calculations in our DFT code, another code. On our DFT code's structures for 81 cases, VASP's barriers and energies differed from that code's by a mean 0.016 eV in r²SCAN+rVV10 (1.4% of their mean size), by 0.009 eV or less in HSE06-D3(BJ) and RPBE (under 1%), and by 0.031 eV in rev-vdW-DF2 (3%). In the 38 quickest of 64 cases that were repeated whole, r²SCAN+rVV10's values differed by a median 0.013 eV (1%). But three of those searches ended with another path or site, and had values up to fourfold, or 1.5 eV, apart. RPBE has no dispersion term, so can put a state that dispersion binds, as it does a large adsorbed molecule, far too high. The methods' agreement is therefore also counted without it."}], "members": [{"member": "H₂O₂", "note": "Its own record lists a doubt. ", "r²SCAN+rVV10": 0.46, "HSE06-D3(BJ)": 0.88, "rev-vdW-DF2": 0.29, "RPBE": 0.19}, {"member": "N₂O", "r²SCAN+rVV10": 1.46, "HSE06-D3(BJ)": 1.81, "rev-vdW-DF2": 1.33, "RPBE": 1.49}], "agreement": {"margin": 0.03, "all methods but RPBE": {"on_each_member's_sign": {"agree": 2, "disagree": 0}, "on_each_pair's_order": {"agree": 1, "disagree": 0}}, "all methods": {"on_each_member's_sign": {"agree": 2, "disagree": 0}, "on_each_pair's_order": {"agree": 1, "disagree": 0}}, "HSE06-D3(BJ) against r²SCAN+rVV10": {"on_each_member's_sign": {"agree": 2, "disagree": 0}, "on_each_pair's_order": {"agree": 1, "disagree": 0}, "mean_difference": 0.385, "mean_absolute_difference_as_percent_of_the_mean_size": 40.1, "mean_absolute_difference_in_changes_between_members_as_percent_of_their_mean_size": 7.0}, "rev-vdW-DF2 against r²SCAN+rVV10": {"on_each_member's_sign": {"agree": 2, "disagree": 0}, "on_each_pair's_order": {"agree": 1, "disagree": 0}, "mean_difference": -0.15, "mean_absolute_difference_as_percent_of_the_mean_size": 15.6, "mean_absolute_difference_in_changes_between_members_as_percent_of_their_mean_size": 4.0}, "RPBE against r²SCAN+rVV10": {"on_each_member's_sign": {"agree": 2, "disagree": 0}, "on_each_pair's_order": {"agree": 1, "disagree": 0}, "mean_difference": -0.12, "mean_absolute_difference_as_percent_of_the_mean_size": 15.6, "mean_absolute_difference_in_changes_between_members_as_percent_of_their_mean_size": 30.0}}}, {"quantity": "the largest rise on the whole way from the reactants to the products, any desorption included, in eV"}, {"quantity": "the saddle's energy from the gas, in eV", "methods_and_checks": [{"for": ["H₂O₂"], "about": "Plane-wave PAW DFT on slabs in VASP 6.6.1, with no zero-point terms. A learned potential proposed the structures, r²SCAN+rVV10 converged them, and any other method is a single point on those. This sort of step hasn't been checked against measurements. Where 17 of our saddles' energies from the gas were set against experiments, mostly for small molecules on silicon and metals, r²SCAN+rVV10 was off by 0.38 eV on average (70% of their mean size), and too low in 16. On the same structures the error was 0.30 eV (55%) in rev-vdW-DF2, 0.28 eV (51%) in RPBE. These checks, and any counts of repeated searches, are from calculations in our DFT code, another code. On our DFT code's structures for 81 cases, VASP's barriers and energies differed from that code's by a mean 0.016 eV in r²SCAN+rVV10 (1.4% of their mean size), by 0.009 eV or less in HSE06-D3(BJ) and RPBE (under 1%), and by 0.031 eV in rev-vdW-DF2 (3%). In the 38 quickest of 64 cases that were repeated whole, r²SCAN+rVV10's values differed by a median 0.013 eV (1%). But three of those searches ended with another path or site, and had values up to fourfold, or 1.5 eV, apart. RPBE has no dispersion term, so can put a state that dispersion binds, as it does a large adsorbed molecule, far too high. The methods' agreement is therefore also counted without it. A value “on a cluster” is a hybrid's on the slab, corrected to the named method on a cluster that is cut from it, and so isn't independent of that hybrid's."}, {"for": ["N₂O"], "about": "Plane-wave PAW DFT on slabs in VASP 6.6.1, with no zero-point terms. A learned potential proposed the structures, r²SCAN+rVV10 converged them, and any other method is a single point on those. This sort of step hasn't been checked against measurements. Where 17 of our saddles' energies from the gas were set against experiments, mostly for small molecules on silicon and metals, r²SCAN+rVV10 was off by 0.38 eV on average (70% of their mean size), and too low in 16. On the same structures the error was 0.30 eV (55%) in rev-vdW-DF2, 0.28 eV (51%) in RPBE. These checks, and any counts of repeated searches, are from calculations in our DFT code, another code. On our DFT code's structures for 81 cases, VASP's barriers and energies differed from that code's by a mean 0.016 eV in r²SCAN+rVV10 (1.4% of their mean size), by 0.009 eV or less in HSE06-D3(BJ) and RPBE (under 1%), and by 0.031 eV in rev-vdW-DF2 (3%). In the 38 quickest of 64 cases that were repeated whole, r²SCAN+rVV10's values differed by a median 0.013 eV (1%). But three of those searches ended with another path or site, and had values up to fourfold, or 1.5 eV, apart. RPBE has no dispersion term, so can put a state that dispersion binds, as it does a large adsorbed molecule, far too high. The methods' agreement is therefore also counted without it."}], "members": [{"member": "H₂O₂", "note": "Its own record lists a doubt. ", "r²SCAN+rVV10": -0.48, "HSE06-D3(BJ)": -0.01, "rev-vdW-DF2": -0.58, "RPBE": -0.31}, {"member": "N₂O", "r²SCAN+rVV10": 1.18, "HSE06-D3(BJ)": 1.56, "rev-vdW-DF2": 1.1, "RPBE": 1.64}], "agreement": {"margin": 0.03, "all methods but RPBE": {"on_each_member's_sign": {"agree": 1, "disagree": 0, "too_close_to_tell": 1}, "on_each_pair's_order": {"agree": 1, "disagree": 0}}, "all methods": {"on_each_member's_sign": {"agree": 1, "disagree": 0, "too_close_to_tell": 1}, "on_each_pair's_order": {"agree": 1, "disagree": 0}}, "HSE06-D3(BJ) against r²SCAN+rVV10": {"on_each_member's_sign": {"agree": 1, "disagree": 0, "too_close_to_tell": 1}, "on_each_pair's_order": {"agree": 1, "disagree": 0}, "mean_difference": 0.425, "mean_absolute_difference_as_percent_of_the_mean_size": 51.2, "mean_absolute_difference_in_changes_between_members_as_percent_of_their_mean_size": 5.4}, "rev-vdW-DF2 against r²SCAN+rVV10": {"on_each_member's_sign": {"agree": 2, "disagree": 0}, "on_each_pair's_order": {"agree": 1, "disagree": 0}, "mean_difference": -0.09, "mean_absolute_difference_as_percent_of_the_mean_size": 10.8, "mean_absolute_difference_in_changes_between_members_as_percent_of_their_mean_size": 1.2}, "RPBE against r²SCAN+rVV10": {"on_each_member's_sign": {"agree": 2, "disagree": 0}, "on_each_pair's_order": {"agree": 1, "disagree": 0}, "mean_difference": 0.315, "mean_absolute_difference_as_percent_of_the_mean_size": 38.0, "mean_absolute_difference_in_changes_between_members_as_percent_of_their_mean_size": 17.5}}}, {"quantity": "the adsorption energy, in eV", "methods_and_checks": [{"for": ["H₂O₂"], "about": "Plane-wave PAW DFT on slabs in VASP 6.6.1, with no zero-point terms. A learned potential proposed the structures, r²SCAN+rVV10 converged them, and any other method is a single point on those. This sort of step hasn't been checked against measurements. Where 17 of our saddles' energies from the gas were set against experiments, mostly for small molecules on silicon and metals, r²SCAN+rVV10 was off by 0.38 eV on average (70% of their mean size), and too low in 16. On the same structures the error was 0.30 eV (55%) in rev-vdW-DF2, 0.28 eV (51%) in RPBE. These checks, and any counts of repeated searches, are from calculations in our DFT code, another code. On our DFT code's structures for 81 cases, VASP's barriers and energies differed from that code's by a mean 0.016 eV in r²SCAN+rVV10 (1.4% of their mean size), by 0.009 eV or less in HSE06-D3(BJ) and RPBE (under 1%), and by 0.031 eV in rev-vdW-DF2 (3%). In the 38 quickest of 64 cases that were repeated whole, r²SCAN+rVV10's values differed by a median 0.013 eV (1%). But three of those searches ended with another path or site, and had values up to fourfold, or 1.5 eV, apart. RPBE has no dispersion term, so can put a state that dispersion binds, as it does a large adsorbed molecule, far too high. The methods' agreement is therefore also counted without it. A value “on a cluster” is a hybrid's on the slab, corrected to the named method on a cluster that is cut from it, and so isn't independent of that hybrid's."}, {"for": ["N₂O"], "about": "Plane-wave PAW DFT on slabs in VASP 6.6.1, with no zero-point terms. A learned potential proposed the structures, r²SCAN+rVV10 converged them, and any other method is a single point on those. This sort of step hasn't been checked against measurements. Where 17 of our saddles' energies from the gas were set against experiments, mostly for small molecules on silicon and metals, r²SCAN+rVV10 was off by 0.38 eV on average (70% of their mean size), and too low in 16. On the same structures the error was 0.30 eV (55%) in rev-vdW-DF2, 0.28 eV (51%) in RPBE. These checks, and any counts of repeated searches, are from calculations in our DFT code, another code. On our DFT code's structures for 81 cases, VASP's barriers and energies differed from that code's by a mean 0.016 eV in r²SCAN+rVV10 (1.4% of their mean size), by 0.009 eV or less in HSE06-D3(BJ) and RPBE (under 1%), and by 0.031 eV in rev-vdW-DF2 (3%). In the 38 quickest of 64 cases that were repeated whole, r²SCAN+rVV10's values differed by a median 0.013 eV (1%). But three of those searches ended with another path or site, and had values up to fourfold, or 1.5 eV, apart. RPBE has no dispersion term, so can put a state that dispersion binds, as it does a large adsorbed molecule, far too high. The methods' agreement is therefore also counted without it."}], "members": [{"member": "H₂O₂", "note": "Its own record lists a doubt. In its adsorbed state a bond of the surface's own has already changed. ", "r²SCAN+rVV10": -0.94, "HSE06-D3(BJ)": -0.89, "rev-vdW-DF2": -0.87, "RPBE": -0.49}, {"member": "N₂O", "r²SCAN+rVV10": -0.28, "HSE06-D3(BJ)": -0.25, "rev-vdW-DF2": -0.23, "RPBE": 0.15}], "agreement": {"margin": 0.03, "all methods but RPBE": {"on_each_member's_sign": {"agree": 2, "disagree": 0}, "on_each_pair's_order": {"agree": 1, "disagree": 0}}, "all methods": {"on_each_member's_sign": {"agree": 1, "disagree": 1}, "on_each_pair's_order": {"agree": 1, "disagree": 0}}, "HSE06-D3(BJ) against r²SCAN+rVV10": {"on_each_member's_sign": {"agree": 2, "disagree": 0}, "on_each_pair's_order": {"agree": 1, "disagree": 0}, "mean_difference": 0.04, "mean_absolute_difference_as_percent_of_the_mean_size": 6.6, "mean_absolute_difference_in_changes_between_members_as_percent_of_their_mean_size": 3.0}, "rev-vdW-DF2 against r²SCAN+rVV10": {"on_each_member's_sign": {"agree": 2, "disagree": 0}, "on_each_pair's_order": {"agree": 1, "disagree": 0}, "mean_difference": 0.06, "mean_absolute_difference_as_percent_of_the_mean_size": 9.8, "mean_absolute_difference_in_changes_between_members_as_percent_of_their_mean_size": 3.0}, "RPBE against r²SCAN+rVV10": {"on_each_member's_sign": {"agree": 1, "disagree": 1}, "on_each_pair's_order": {"agree": 1, "disagree": 0}, "mean_difference": 0.44, "mean_absolute_difference_as_percent_of_the_mean_size": 72.1, "mean_absolute_difference_in_changes_between_members_as_percent_of_their_mean_size": 3.0}}}, {"quantity": "the reaction energy, in eV", "methods_and_checks": [{"for": ["H₂O₂"], "about": "Plane-wave PAW DFT on slabs in VASP 6.6.1, with no zero-point terms. A learned potential proposed the structures, r²SCAN+rVV10 converged them, and any other method is a single point on those. This sort of step hasn't been checked against measurements. Where 17 of our saddles' energies from the gas were set against experiments, mostly for small molecules on silicon and metals, r²SCAN+rVV10 was off by 0.38 eV on average (70% of their mean size), and too low in 16. On the same structures the error was 0.30 eV (55%) in rev-vdW-DF2, 0.28 eV (51%) in RPBE. These checks, and any counts of repeated searches, are from calculations in our DFT code, another code. On our DFT code's structures for 81 cases, VASP's barriers and energies differed from that code's by a mean 0.016 eV in r²SCAN+rVV10 (1.4% of their mean size), by 0.009 eV or less in HSE06-D3(BJ) and RPBE (under 1%), and by 0.031 eV in rev-vdW-DF2 (3%). In the 38 quickest of 64 cases that were repeated whole, r²SCAN+rVV10's values differed by a median 0.013 eV (1%). But three of those searches ended with another path or site, and had values up to fourfold, or 1.5 eV, apart. RPBE has no dispersion term, so can put a state that dispersion binds, as it does a large adsorbed molecule, far too high. The methods' agreement is therefore also counted without it. A value “on a cluster” is a hybrid's on the slab, corrected to the named method on a cluster that is cut from it, and so isn't independent of that hybrid's."}, {"for": ["N₂O"], "about": "Plane-wave PAW DFT on slabs in VASP 6.6.1, with no zero-point terms. A learned potential proposed the structures, r²SCAN+rVV10 converged them, and any other method is a single point on those. This sort of step hasn't been checked against measurements. Where 17 of our saddles' energies from the gas were set against experiments, mostly for small molecules on silicon and metals, r²SCAN+rVV10 was off by 0.38 eV on average (70% of their mean size), and too low in 16. On the same structures the error was 0.30 eV (55%) in rev-vdW-DF2, 0.28 eV (51%) in RPBE. These checks, and any counts of repeated searches, are from calculations in our DFT code, another code. On our DFT code's structures for 81 cases, VASP's barriers and energies differed from that code's by a mean 0.016 eV in r²SCAN+rVV10 (1.4% of their mean size), by 0.009 eV or less in HSE06-D3(BJ) and RPBE (under 1%), and by 0.031 eV in rev-vdW-DF2 (3%). In the 38 quickest of 64 cases that were repeated whole, r²SCAN+rVV10's values differed by a median 0.013 eV (1%). But three of those searches ended with another path or site, and had values up to fourfold, or 1.5 eV, apart. RPBE has no dispersion term, so can put a state that dispersion binds, as it does a large adsorbed molecule, far too high. The methods' agreement is therefore also counted without it."}], "members": [{"member": "H₂O₂", "note": "Its own record lists a doubt. ", "r²SCAN+rVV10": -4.7, "HSE06-D3(BJ)": -4.64, "rev-vdW-DF2": -4.53, "RPBE": -4.24}, {"member": "N₂O", "r²SCAN+rVV10": -3.97, "HSE06-D3(BJ)": -4.01, "rev-vdW-DF2": -3.79, "RPBE": -3.51}], "agreement": {"margin": 0.03, "all methods but RPBE": {"on_each_member's_sign": {"agree": 2, "disagree": 0}, "on_each_pair's_order": {"agree": 1, "disagree": 0}}, "all methods": {"on_each_member's_sign": {"agree": 2, "disagree": 0}, "on_each_pair's_order": {"agree": 1, "disagree": 0}}, "HSE06-D3(BJ) against r²SCAN+rVV10": {"on_each_member's_sign": {"agree": 2, "disagree": 0}, "on_each_pair's_order": {"agree": 1, "disagree": 0}, "mean_difference": 0.01, "mean_absolute_difference_as_percent_of_the_mean_size": 1.2, "mean_absolute_difference_in_changes_between_members_as_percent_of_their_mean_size": 13.7}, "rev-vdW-DF2 against r²SCAN+rVV10": {"on_each_member's_sign": {"agree": 2, "disagree": 0}, "on_each_pair's_order": {"agree": 1, "disagree": 0}, "mean_difference": 0.175, "mean_absolute_difference_as_percent_of_the_mean_size": 4.0, "mean_absolute_difference_in_changes_between_members_as_percent_of_their_mean_size": 1.4}, "RPBE against r²SCAN+rVV10": {"on_each_member's_sign": {"agree": 2, "disagree": 0}, "on_each_pair's_order": {"agree": 1, "disagree": 0}, "mean_difference": 0.46, "mean_absolute_difference_as_percent_of_the_mean_size": 10.6, "mean_absolute_difference_in_changes_between_members_as_percent_of_their_mean_size": 0.0}}}]}